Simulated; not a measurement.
{"formula": "Te2Se", "space_group": "P6_3mc", "property": "point defect", "of": {"defect": "As on Se's site"}, "method": {"name": "r²SCAN+rVV10 supercell at one k-point, searched from several starting structures in PBEsol, corrected for its size, and set against HSE06's band edges", "program": "VASP 6.6.1, with our DFT code for the band edges and the permittivity, and pydefect 0.10.1 for the correction", "known_error": "Twenty-four acceptors' levels were 0.26 eV from measured ones on average, and mostly too deep; formation energies were 0.5 eV off for Schottky and Frenkel pairs, nearly all in halides, and a like calculation of neutral oxygen vacancies was 0.8 eV off."}, "notes": ["Charges from +1 to −1 were calculated, in a supercell of 48 atoms whose images lie 10.8 Å apart. There, at one mean-value k-point, away from Γ, VASP relaxed eleven defect structures with PBEsol, and then, with r²SCAN+rVV10, the best at each charge that the defect held. A relaxation stops, often at its first step in the second functional, once it is predicted to gain under 4 meV more in the first or 8 meV in the second, and that gain is counted. One that runs out of steps may have up to 50 meV left. The size correction (after Kumagai and Oba) uses a static permittivity of 18 to 194 by axis.", "Only the nearest neighbours are listed, so longer bonds may be left out.", "The remaining notes are on the crystal's structure and ground state.", "Without spin–orbit coupling, a narrow gap in r²SCAN+rVV10 of a compound of Sb, Te, Hg or Tl can be too wide as well as too narrow.", "With spin–orbit coupling a gap in r²SCAN+rVV10 is usually too narrow, so it needn't be nearer the real one than the gap without."], "caution": "Some of these results are doubtful; see the notes after them.", "structure": {"cell": {"a": 4.07, "c": 12.738}, "sites": [["Te", "2a", 0, 0, 0], ["Te", "2b", "1/3", "2/3", 0.1472], ["Se", "2b", "1/3", "2/3", 0.7738]], "relaxed_in": "r²SCAN+rVV10", "starting_structure": "a calculated one from the Open Quantum Materials Database"}, "values": {"host_band_gap_eV": 0.8, "stable_charges": [1, -1], "transition_levels": [{"charges": "+1/-1", "above_valence_band_eV": 0.14, "below_conduction_band_eV": 0.66}], "formation_energy_with_fermi_level_at_valence_band_top_eV": {"+1": 1.09, "0": 1.36, "-1": 1.37}, "formation_energy_with_fermi_level_in_mid_gap_eV": 0.97, "growth_for_these_energies": {"favours_the_defect": "most", "chemical_potentials_from_elements_at_0_K_eV": {"As": -0.3, "Se": -0.03}, "in_equilibrium_with": ["the phases into which the crystal would decompose, in its place", "elemental Te", "solid TeSe from the Materials Project", "solid As₂Se₃ from the Materials Project"]}}, "ground_state": {"method": "r²SCAN+rVV10", "program": "our DFT code", "energy_above_hull_meV_per_atom": 56, "magnetic_order": "none"}, "notes_on_the_results": {"notes": ["Aligned by the mean electrostatic potential, HSE06's valence-band top lies 0.12 eV below r²SCAN+rVV10's, and its conduction-band bottom 0.07 eV above r²SCAN+rVV10's, whose gap is 0.60 eV with the supercell's settings. These values leave out spin–orbit coupling, which narrows the ground state's gap by 0.31 eV. Unless it is said below, a deep level stays put while those edges move, so its depth changes by that edge's shift.", "The level (+1/−1) takes more than one electron at once (negative U), and there the charge 0 lies 0.13 eV higher.", "At a charge of −1, it has 3 Te at 2.77 Å, where Se had 3 Te at 2.85 Å. At a charge of +1, it has 1 Se at 2.38 Å and 2 Te at 2.68 to 2.90 Å, where Se had 3 Te at 2.85 Å (of which 1 Te is now 3.70 Å away), and lies 0.8 Å off the site, and one Se atom has moved 0.9 Å towards the defect's site.", "These energies put the crystal 47 meV per atom above its competing phases of other formulas, so it is taken as level with them, which narrows the chemical potentials' range or fixes them.", "The remaining notes are on the crystal's structure and ground state.", "The crystal's relaxation began in space group Cmc2_1 with 6 atoms in the primitive cell, and ended within 0.03 Å of the higher symmetry of space group P6_3mc.", "The crystal lies 56 meV per atom above another structure of this formula, one from our own calculations in space group C2, whose strongest bonds, judged by their lengths, form chains."]}, "run_times": {"this_property": ["Our DFT code, r²SCAN single point, 2 runs (6 atoms): 11 s (48 k-points) and 18 s (243 k-points) on 4 vCPUs (AMD EPYC).", "Our DFT code, r²SCAN single point with band energies, 4 runs (6 atoms, 128 k-points): from 14 s (bands at 10 k-points) to 35 s (bands at 147 k-points) on 4 vCPUs (AMD EPYC), summing to 93 s.", "Our DFT code, HSE06 single point with band energies (6 atoms, 96 k-points, bands at 9 k-points): 2.6 min on 16 vCPUs (AMD EPYC).", "Our DFT code, r²SCAN single point with band energies (6 atoms, 96 k-points, bands at 4 k-points): 12 s on 4 vCPUs (AMD EPYC).", "Our DFT code, r²SCAN DFPT Γ-point phonons, permittivity and Born charges with their ground state (6 atoms, 243 k-points, 784-point k-mesh for the density and further k-points of its own for the field's response): 1.7 min on 16 vCPUs (AMD EPYC).", "pydefect, finite-size charge corrections, 11 runs: 2 to 3 s each on 4 vCPUs (AMD EPYC), summing to 32 s.", "Its runs, timed or not, include those on the perfect crystal, and any on an element, but not those behind its hull of competing phases."]}}